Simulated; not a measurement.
{"formula": "Pu(BF4)3", "space_group": "P6_3/m", "property": "magnetic ground state among collinear orders", "method": {"name": "r²SCAN+U (U = 1 eV on Pu)", "program": "dft", "known_error": "Our tests don't give its error for the magnetic order of a compound of Np or Pu, and it can choose the wrong order, or give one to a crystal that really has none."}, "notes": ["The moments are spins alone, and a site's is that within a sphere whose radius is about 0.4 of its atom's shortest bond.", "The values with spin–orbit coupling rest on a further run, with no atom moved and the spins started along c. All the others leave it out. A small change in an actinide's spin doesn't show that the coupling matters little.", "The moments on plutonium are the spins alone, without the orbital moment, which opposes the spin and is usually as large or larger. The real moments on plutonium, and their order, may be quite different, or they may vanish. With five 5f electrons plutonium's real moment is about 1 μB at most, and with six it is zero, so a larger spin here doesn't mean a larger real moment.", "With spin–orbit coupling a gap in r²SCAN+U is usually too narrow, so it needn't be nearer the real one than the gap without."], "caution": "Some of these results are doubtful; see the notes after them.", "structure": {"cell": {"a": 9.005, "c": 5.855}, "sites": [["Pu", "2c", "1/3", "2/3", 0.25], ["B", "6h", 0.3843, 0.0932, 0.25], ["F", "6h", 0.0253, 0.4723, 0.25], ["F", "6h", 0.2138, 0.0133, 0.25], ["F", "12i", 0.2007, 0.7432, 0.555]], "relaxed_in": "r²SCAN+U (U = 1 eV on Pu)", "starting_structure": "a calculated one from the Alexandria database"}, "values": {"magnetic_order": "ferromagnetic", "kind_of_order_is_decided_in_this_method": false, "net_moment_μB_per_formula_unit": 5.0, "magnetisation_T": 0.28, "site_moments_μB": {"Pu": 4.53}, "with_spin_orbit": {"sizes_of_spin_moments_μB": {"Pu": 4.37}, "net_spin_moment_μB_per_formula_unit": 4.85}, "without_it_on_the_same_k_points": {"sizes_of_spin_moments_μB": {"Pu": 4.53}, "net_spin_moment_μB_per_formula_unit": 5.0}, "list_of_orders": [{"order": "parallel spins", "energy_meV_per_magnetic_atom": 0}, {"order": "spins opposed in none of the Pu–Pu pairs at 5.85 Å, none at 5.94 Å, all at 5.97 Å and none at 5.99 Å", "energy_meV_per_magnetic_atom": 0.1}, {"order": "spins opposed in none of the Pu–Pu pairs at 5.85 Å, all at 5.94 Å, none at 5.97 Å and all at 5.99 Å", "energy_meV_per_magnetic_atom": 0.1}, {"order": "spins opposed in none of the Pu–Pu pairs at 5.85 Å, none at 5.94 Å, none at 5.97 Å and all at 5.99 Å", "energy_meV_per_magnetic_atom": 0.1}, {"order": "spins opposed in all of the Pu–Pu pairs at 5.85 Å, half at 5.94 Å, half at 5.97 Å and half at 5.99 Å", "energy_meV_per_magnetic_atom": 0.1}]}, "ground_state": {"method": "r²SCAN+U", "program": "dft", "energy_above_hull_meV_per_atom": 0}, "notes_on_the_results": {"notes": ["By their coarse meshes of k-points, the list's energies can be several meV off.", "The lowest orders that were compared lie within 1 meV per magnetic atom of each other, so in this method the crystal would order only below about 10 K, if at all, unless other pairs of spins couple more strongly.", "The magnetic order is undecided, since the lowest states are too close to rank with confidence. One of them has opposed spins and no net moment, and the values are for another.", "This is the lowest state found from nine collinear starts. The list's distances and energies, per Pu, are from rougher runs with fewer k-points, on the structure relaxed from parallel spins. With the full k-points, and relaxed only where that promised a gain, the best other state lies within 0.1 meV per Pu of it. The list leaves out further states, from +0.1 up.", "An order of the f orbitals strains the crystal by up to 0.8% and shifts atoms by up to 0.06 Å, which is averaged out in the structure that is given. Before that averaging, Pu has 9 F at 2.41 to 2.45 Å.", "The electrons with a U may settle in several states, and this is the lowest that a search found in this cell. The orbitals with a U have less symmetry than the starting structure, and the atoms were free to follow. A run that starts from free atoms' orbitals, with high parallel spins, ends instead in a metal. That lies 30 meV per atom above the lowest state that a search of the orbitals finds, with both on a starting guess that a learned potential had relaxed and DFT hadn't."]}}